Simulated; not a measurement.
{"formula": "SrMnP2O7", "space_group": "P2_1/c", "property": "band gap and magnetic moments under pressure", "method": {"name": "r²SCAN+U (U = 1.7 eV on Mn), from cells of slightly less and more volume with the shape and atoms relaxed, at 0 K", "program": "dft", "known_error": "In our tests of r²SCAN on nine mostly stiff crystals without moments, the gap's dE/d ln V was on average 1.0 eV from the measured one and its dE/dP 7 meV per GPa, though a soft crystal's error per GPa can be many times that, and those tests say nothing of a magnet's slopes."}, "notes": ["The remaining notes are on the crystal's structure and ground state.", "In our tests on oxides of divalent Mn or Ni, the gap in r²SCAN with a U was mostly too narrow, by up to 1.8 eV.", "r²SCAN+U can choose the wrong magnetic order, or give one to a crystal that really has none."], "caution": "Some of these results are doubtful; see the notes after them.", "values": {"gap_slope_with_pressure_meV_per_GPa": -11.6, "gap_slope_with_log_volume_eV": 0.77, "least_direct_gap_slope_with_log_volume_eV": 0.6, "log_moment_slope_with_log_volume": 0.02, "hydrostatic_bulk_modulus_GPa": 66.2}, "structure": {"cell": {"a": 5.389, "b": 8.413, "c": 13.901, "beta": 113.06}, "sites": [["Sr", "4e", 0.0607, 0.1666, 0.2747], ["Mn", "4e", 0.4252, 0.1474, 0.6019], ["P", "4e", 0.212, 0.7065, 0.022], ["P", "4e", 0.4127, 0.5336, 0.6686], ["O", "4e", 0.0527, 0.1701, 0.4672], ["O", "4e", 0.201, 0.6963, 0.9111], ["O", "4e", 0.2881, 0.6108, 0.5537], ["O", "4e", 0.2851, 0.0592, 0.7868], ["O", "4e", 0.2792, 0.6147, 0.7346], ["O", "4e", 0.3295, 0.1395, 0.1539], ["O", "4e", 0.4442, 0.6059, 0.097]], "relaxed_in": "r²SCAN+U (U = 1.7 eV on Mn)", "starting_structure": "a calculated one from the Materials Project"}, "ground_state": {"method": "r²SCAN+U", "program": "dft", "energy_above_hull_meV_per_atom": 0, "band_gap_eV": 4.39, "magnetic_order": "antiferromagnetic"}, "notes_on_the_results": {"notes": ["With 2% less and more volume (steps of 0.02 in ln V), and the shape and atoms relaxed, in the same magnetic order, the pressure changes by +1.37 and −1.27 GPa, which is a bulk modulus of 66.2 GPa. Each 1% of volume changes a by 0.26%, b by 0.27% and c by 0.49%, and the angles too.", "The r²SCAN+U gap changes by −18 meV when squeezed and by +13 meV when stretched, so dE/d ln V is 0.77 eV and dE/dP is −11.6 meV per GPa.", "The least direct gap changes by −14 meV when squeezed and by +10 meV when stretched, so its dE/d ln V is 0.60 eV and its dE/dP is −9.0 meV per GPa.", "The integral of the spin density's size, which is 0.45 μB per atom, changes by −0.03% when squeezed and by +0.03% when stretched, so d ln m/d ln V is 0.02.", "A slope of under 1 eV in the volume is within the method's error, so even its sign is unsure."]}, "run_times": {"this_property": ["r²SCAN+U relaxation in a fixed cell, 7 runs (88 atoms, 36 k-points, spin-polarised): from 1.9 min (4 steps) to 3.4 min (7 steps) on 16 vCPUs (AMD EPYC), summing to 19 min.", "r²SCAN+U single point with band energies, 3 runs (88 atoms, 36 k-points, bands at 32 k-points, spin-polarised): 1.9 to 2.5 min each on 16 vCPUs (AMD EPYC), summing to 6.3 min.", "Together these used 6.8 vCPU-hours."]}}